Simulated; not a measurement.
{"formula": "Li2CeNpS4", "space_group": "P2/m", "property": "magnetic ground state among collinear orders", "method": {"name": "r²SCAN", "program": "dft", "known_error": "On compounds of Ce, Yb and the actinides in our tests, it told rightly whether a magnet has a net moment or is an antiferromagnet in 29 of 41, and gave moments to 30 of 43 that have no magnetic order."}, "notes": ["The moments are spins alone, and a site's is that within a sphere whose radius is about 0.4 of its atom's shortest bond.", "A label such as S2 counts that element's sites, in the structure's order.", "The values with spin–orbit coupling rest on a further run, with no atom moved and the spins started along c. All the others leave it out. A small change in Ce's spin doesn't show that the coupling matters little.", "r²SCAN leaves the 4f electron of trivalent Ce at the Fermi level, which can make an insulator a metal. A partly filled 4f shell has several states in r²SCAN, and a calculation can end in one that is up to 0.1 eV per atom above the lowest.", "A partly filled 5f shell has several states in r²SCAN, and a calculation can end in one that is up to 0.1 eV per atom above the lowest, with another gap and another ranking of the magnetic orders.", "The moments on neptunium are the spins alone, without the orbital moment, which opposes the spin and is usually as large or larger. The real moments on neptunium, and their order, may be quite different, or they may vanish.", "The fillings of the 5f orbitals in these states weren't compared, so some of the difference between them may not be a coupling of the spins.", "r²SCAN puts the filled 5f levels of neptunium too high and the empty ones too low, so the real gap may be much wider than r²SCAN's.", "The moment on Ce is the spin alone, without the orbital moment, which opposes the spin and is usually larger."], "caution": "Some of these results are doubtful; see the notes after them.", "values": {"magnetic_order": "antiferromagnetic", "kind_of_order_is_decided_in_this_method": true, "net_moment_μB_per_formula_unit": 0.0, "site_moments_μB": {"Ce": [0.99, -0.99], "Np": [3.64, -3.64], "S2": [0.03, -0.03]}, "with_spin_orbit": {"sizes_of_spin_moments_μB": {"Ce": 0.98, "Np": 3.49}}, "without_it_on_the_same_k_points": {"sizes_of_spin_moments_μB": {"Ce": 0.99, "Np": 3.64}}, "list_of_orders_from_another_structure_or_filling": [{"order": "the ground state's order (spins opposed in none of the Np–Np pairs at 4.07 Å, none at 6.60 Å and all at 7.04 Å)", "energy_meV_per_magnetic_atom": -106}, {"order": "spins opposed in all of the Np–Np pairs at 4.07 Å, none at 6.60 Å and all at 7.04 Å", "energy_meV_per_magnetic_atom": -103}, {"order": "spins opposed in all of the Np–Np pairs at 4.07 Å, all at 6.60 Å and none at 7.04 Å", "energy_meV_per_magnetic_atom": -62}, {"order": "spins opposed in all of the Np–Np pairs at 4.07 Å, all at 6.60 Å and all at 7.04 Å", "energy_meV_per_magnetic_atom": -32}, {"order": "parallel spins", "energy_meV_per_magnetic_atom": 0}, {"order": "Ce opposed to Np", "energy_meV_per_magnetic_atom": 78}]}, "structure": {"cell": {"a": 6.624, "b": 4.069, "c": 7.046, "beta": 110.7}, "sites": [["Li", "1a", 0, 0, 0], ["Li", "1f", 0, 0.5, 0.5], ["Ce", "1e", 0.5, 0.5, 0], ["Np", "1g", 0.5, 0, 0.5], ["S", "2m", 0.2438, 0, 0.7448], ["S", "2n", 0.2457, 0.5, 0.2521]], "relaxed_in": "r²SCAN", "starting_structure": "a calculated one from the Alexandria database"}, "ground_state": {"method": "r²SCAN", "program": "dft", "energy_above_hull_meV_per_atom": 37}, "notes_on_the_results": {"notes": ["By their coarse meshes of k-points, the list's energies can be several meV off.", "The runs in the list of orders had another structure, spin state or filling of the orbitals than the ground state, so their energies don't measure the coupling of its spins.", "Np spins are parallel out to 6.62 Å, and opposed in all of the Np–Np pairs at 7.05 Å and in 1/3 at 7.78 Å. Ce spins are parallel out to 6.62 Å, and opposed in all of the Ce–Ce pairs at 7.05 Å and in 1/3 at 7.78 Å. The spins form (001) layers 3.3 Å apart, two up and two down.", "This is the lowest state found from ten collinear starts. The list's distances and energies, per Ce or Np atom, are from rougher runs with fewer k-points, on the structure to which parallel spins first relaxed. With the two compared states relaxed and with the full k-points, this state lies 54 meV per Ce or Np atom below parallel spins. The list leaves out further states, from +0.2 up. In the list, the state at +78 is a metal.", "Parallel spins gain 91 meV per Ce or Np atom by a distortion that changes the crystal's symmetry, to which an opposed order led, and the comparison allows for that. Much of that gain may come from another filling of the f orbitals, and not from the atoms' moves."]}}